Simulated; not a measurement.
{"formula": "MgMnVO4", "space_group": "C222_1", "property": "magnetic ground state among collinear orders", "method": {"name": "r²SCAN+U (U = 1.7 eV on Mn and 1 eV on V)", "program": "dft", "known_error": "On oxides and halides with a U in our tests, it told rightly whether a magnet has a net moment or is an antiferromagnet in 158 of 184, missed measured ordered moments by 0.3 μB on average, and gave an order to 10 of 11 that really have none. Its competing phases and elements may have used any of our builds. Put on one zero, their energies agreed within 0.13 meV per atom in nine of ten, but about one magnetic run in fifty ended in another state."}, "notes": ["The moments are spins alone, and a site's is that within a sphere whose radius is about 0.4 of its atom's shortest bond.", "A label such as Mn2 counts that element's sites, in the structure's order.", "In our tests on oxides, the gap in r²SCAN with a U missed measured ones by 0.5 eV on average, and was about as often too wide as too narrow.", "With a U, an order of the d orbitals can distort a crystal far more than it really does."], "caution": "Some of these results are doubtful; see the notes after them.", "structure": {"cell": {"a": 8.303, "b": 8.592, "c": 8.548}, "sites": [["Mg", "8c", 0.1277, 0.1273, 0.1281], ["Mn", "4a", 0.7525, 0, 0], ["Mn", "4b", 0, 0.7533, 0.25], ["V", "8c", 0.1245, 0.3726, 0.3785], ["O", "8c", 0.1061, 0.3699, 0.1411], ["O", "8c", 0.1174, 0.1482, 0.3682], ["O", "8c", 0.1233, 0.3898, 0.6045], ["O", "8c", 0.1542, 0.1127, 0.8782]], "relaxed_in": "r²SCAN+U (U = 1.7 eV on Mn and 1 eV on V)", "starting_structure": "a guess, made by putting other elements into another crystal's structure, and relaxing or resizing it with learned potentials"}, "values": {"magnetic_order": "antiferromagnetic", "kind_of_order_is_decided_in_this_method": true, "net_moment_μB_per_formula_unit": 0.0, "site_moments_μB": {"Mn2": [4.0, -4.0], "Mn1": [3.98, -3.98], "V": [0.86, -0.86, 0.82, -0.82], "O2": [0.04, -0.04, 0.0], "O3": 0.0}, "list_of_orders": [{"order": "parallel spins", "energy_meV_per_magnetic_atom": 0}, {"order": "the ground state's order (spins opposed in half of the V–V pairs at 3.03 Å, 1/4 of the Mn–V pairs at 3.48 Å, 3/4 at 3.53 Å, 1/4 at 3.55 Å, all of the Mn–Mn pairs at 3.66 Å and half at 3.69 Å)", "energy_meV_per_magnetic_atom": 1.0}, {"order": "spins opposed in none of the V–V pairs at 3.03 Å, 1/4 of the Mn–V pairs at 3.48 Å, 1/4 at 3.53 Å, 1/4 at 3.55 Å, half of the Mn–Mn pairs at 3.66 Å and half at 3.69 Å", "energy_meV_per_magnetic_atom": 2.1}, {"order": "spins opposed in all of the V–V pairs at 3.03 Å, half of the Mn–V pairs at 3.48 Å, half at 3.53 Å, half at 3.55 Å, none of the Mn–Mn pairs at 3.66 Å and all at 3.69 Å", "energy_meV_per_magnetic_atom": 6.9}, {"order": "Mn opposed to V (spins opposed in none of the V–V pairs at 3.03 Å, all of the Mn–V pairs at 3.48 Å, all at 3.53 Å, all at 3.55 Å, none of the Mn–Mn pairs at 3.66 Å and none at 3.69 Å)", "energy_meV_per_magnetic_atom": 22}]}, "ground_state": {"method": "r²SCAN+U", "program": "dft", "energy_above_hull_meV_per_atom": 0}, "notes_on_the_results": {"notes": ["By their coarse meshes of k-points, the list's energies can be several meV off.", "The crystal's relaxation began in space group P4_122 with 28 atoms in the primitive cell, and didn't keep that symmetry.", "Spins are opposed in half of the V–V pairs at 3.02 Å and in none of the Mn2–V pairs at 3.46 Å.", "This is the lowest state found from 19 collinear starts. The list's distances and energies, per Mn or V atom, are from rougher runs with fewer k-points, on the structure to which parallel spins first relaxed. With the two compared states relaxed and with the full k-points, this state lies 8.2 meV per Mn or V atom below parallel spins. The list leaves out further states, from +2.4 up.", "Parallel spins gain 17.6 meV per Mn or V atom by a distortion that changes the crystal's symmetry, to which an opposed order led, and the comparison allows for that.", "The electrons with a U may settle in several states, and this is the lowest that a search found in this cell. The orbitals with a U have less symmetry than the starting structure, and the atoms were free to follow."]}}